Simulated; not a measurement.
{"formula": "Ni8As", "space_group": "I4/mmm", "property": "electric field gradients and quadrupole couplings", "method": {"name": "r²SCAN", "program": "our DFT code", "known_error": "In our tests on 74 crystals, none a known magnet or with a U, 83 quadrupole couplings lay typically 10% from the measured ones, but small ones can be far off, and in four salts with nearly degenerate d orbitals Fe's Mössbauer splittings were mostly 1.6 to 3 times too large."}, "notes": ["The gradients are for atoms at rest. Vzz is the tensor's principal value of largest size. A coupling is the size of eQVzz/h, for the isotope's tabulated quadrupole moment Q (Stone, IAEA, INDC(NDS)-0833, 2021). A site's number counts its element's sites in the structure's order.", "The gradients are those of the magnetic state, whose order, uneven filling of the orbitals or slight distortion can give a site a gradient or an asymmetry that the structure's symmetry forbids. Where it makes a site's atoms differ, the largest is given. An NQR line leaves out the hyperfine field of that order, which would split it.", "The remaining notes are on the crystal's structure and ground state.", "r²SCAN can give a metal moments that are too large, or that the real one lacks, and can choose the wrong order."], "caution": "Some of these results are doubtful; see the notes after them.", "structure": {"cell": {"a": 7.414, "c": 3.539}, "sites": [["Ni", "8h", 0.3328, 0.3328, 0], ["Ni", "8i", 0.3353, 0, 0], ["As", "2a", 0, 0, 0]], "relaxed_in": "r²SCAN", "starting_structure": "a calculated one from the Alexandria database"}, "values": {"sites": {"Ni1": {"Vzz_1e21_V_per_m2": 0.34, "asymmetry": 0.41, "isotope": "61Ni", "quadrupole_coupling_size_MHz": 1.33, "highest_NQR_line_MHz": 0.683}, "Ni2": {"Vzz_1e21_V_per_m2": 0.81, "asymmetry": 0.12, "isotope": "61Ni", "quadrupole_coupling_size_MHz": 3.18, "highest_NQR_line_MHz": 1.59}, "As": {"Vzz_1e21_V_per_m2": -0.78, "asymmetry": 0.0, "Vzz_axis": "along c", "isotope": "75As", "quadrupole_coupling_size_MHz": 5.87, "highest_NQR_line_MHz": 2.94}}}, "ground_state": {"method": "r²SCAN", "program": "our DFT code", "energy_above_hull_meV_per_atom": 46, "magnetic_order": "ferromagnetic"}, "notes_on_the_results": {"notes": ["By Löwdin's projections, As's p orbital along the axis of Vzz holds 1.28 electrons, and the two across it 1.28 each on average. These counts move charge from anions to cations, so they compare only between sites with like neighbours, and to about 0.03 electron. In our tests an imbalance of under 0.2 electron followed the gradient poorly.", "The gradient at Ni1 and Ni2 is less sure than the known error says. In our repeats of gradients over 0.3 × 10²¹ V/m² that passed our other checks, our DFT code's and VASP's sizes differed by over a quarter at 17 of 48 sites of Ni and 12 of 44 of Ir, against 4% of all others.", "At Ni1 and Ni2, a coarser mesh of k-points may change the gradient by up to a quarter, or by 0.04 × 10²¹ V/m² where it is small."]}, "run_times": {"this_property": ["Our DFT code, r²SCAN single point with electric field gradients, 2 runs (9 atoms, spin-polarised): 50 s (2,187 k-points) and 74 s (3,993 k-points) on 16 vCPUs (AMD EPYC).", "Our DFT code, r²SCAN single point (9 atoms, 1,029 k-points, spin-polarised): 2.1 min on 4 vCPUs (AMD EPYC).", "Together these used 41 vCPU-minutes."]}}